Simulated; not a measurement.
{"formula": "WIrP", "space_group": "Pnma", "property": "electric field gradients and quadrupole couplings", "method": {"name": "r²SCAN", "program": "dft", "known_error": "These runs use's own PAW data, which differ from the ground state's."}, "notes": ["The gradients are for atoms at rest. Vzz is the tensor's principal value of largest size. A coupling is the size of eQVzz/h, for the isotope's tabulated quadrupole moment Q (Stone, IAEA, INDC(NDS)-0833, 2021).", "Spin–orbit coupling is left out, which can move the gradients at and beside W and Ir. In our tests it moved some heavy elements' by next to nothing, and Bi's in Bi₂Se₃ by over half.", "We haven't compared a gradient at W with measurement, so the known error doesn't cover it."], "caution": "Some of these results are doubtful; see the notes after them.", "values": {"sites": {"W": {"Vzz_1e21_V_per_m2": -28.6, "asymmetry": 0.39}, "Ir": {"Vzz_1e21_V_per_m2": 9.48, "asymmetry": 0.75, "Vzz_axis": "along b", "isotope": "191Ir", "quadrupole_coupling_size_MHz": 187, "highest_NQR_line_MHz": 102}, "P": {"Vzz_1e21_V_per_m2": 5.91, "asymmetry": 0.82}}}, "structure": {"cell": {"a": 5.977, "b": 3.993, "c": 6.996}, "sites": [["W", "4c", 0.0368, 0.25, 0.1573], ["Ir", "4c", 0.1319, 0.25, 0.5784], ["P", "4c", 0.248, 0.25, 0.8836]], "relaxed_in": "r²SCAN", "starting_structure": "a guess, made by putting other elements into a known structure and scaling its cell"}, "ground_state": {"method": "r²SCAN", "program": "dft", "energy_above_hull_meV_per_atom": 189, "magnetic_order": "none"}, "notes_on_the_results": {"notes": ["By Löwdin's projections in the DFT code, Ir's d orbitals hold 8.03 electrons, and dxy + dx²−y² − (dxz + dyz)/2 − dz² is −0.02, with z along the axis of Vzz. These counts move charge from anions to cations, so they compare only between sites with like neighbours, and to about 0.03 electron. A positive imbalance makes Vzz more positive, but uneven p orbitals, which aren't counted, often outweigh it.", "The gradient at Ir is less sure than the known error says.", "At W and P, a coarser mesh of k-points may change the gradient by up to a quarter, or by 0.04 × 10²¹ V/m² where it is small.", "Where the asymmetry is near 1, Vzz's sign and axis say little."]}, "run_times": {"this_property": ["r²SCAN single point with electric field gradients (12 atoms, 1,120 k-points): 80 s on 4 vCPUs (Intel Xeon).", "r²SCAN single point with electric field gradients on a coarser k-mesh as a check (12 atoms, 540 k-points): 20 s on 4 vCPUs (Intel Xeon).", "r²SCAN single point (12 atoms, 540 k-points): 35 s on 4 vCPUs (AMD EPYC).", "Together these used 9.0 vCPU-minutes."]}}